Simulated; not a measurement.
{"formula": "Pt2FeAl", "space_group": "Pmmn", "property": "magnetic ground state among collinear orders", "method": {"name": "r²SCAN", "program": "dft", "known_error": "On metals of V to Ni other than oxides and halides in our tests, it told rightly whether a magnet has a net moment or is an antiferromagnet in 82 of 96, made strong magnets' net moments 14% too large on average, and gave moments to 13 of 22 that have no magnetic order. Its competing phases and elements may have used any of our builds. Put on one zero, their energies agreed within 0.13 meV per atom in nine of ten, but about one magnetic run in fifty ended in another state."}, "notes": ["The moments are spins alone, and a site's is that within a sphere whose radius is about 0.4 of its atom's shortest bond.", "The values with spin–orbit coupling rest on a further run, with no atom moved and the spins started along c. All the others leave it out.", "r²SCAN puts the magnetic metals Cr, Fe and Co too low in energy beside many of their compounds, so one that has been made can seem unstable, most of all where that element is among its competing phases.", "Plain r²SCAN's moments in the antiferromagnetic metals that we tested were about right where the measured ones are large, but 1 to 2 μB too high where those are about 2 μB or less. Plain r²SCAN also gives moments, small or large, to many metals that have no magnetic order."], "caution": "Some of these results are doubtful; see the notes after them.", "values": {"magnetic_order": "antiferromagnetic", "kind_of_order_is_decided_in_this_method": true, "net_moment_μB_per_formula_unit": 0.0, "site_moments_μB": {"Fe": [3.29, -3.29], "Al": [0.04, -0.04]}, "with_spin_orbit": {"sizes_of_spin_moments_μB": {"Fe": 3.27}}, "without_it_on_the_same_k_points": {"sizes_of_spin_moments_μB": {"Fe": 3.28}}, "list_of_orders": [{"order": "the ground state's order (spins opposed in all of the Fe–Fe pairs at 4.05 Å, all at 4.45 Å and none at 4.48 Å)", "energy_meV_per_magnetic_atom": -31}, {"order": "parallel spins", "energy_meV_per_magnetic_atom": 0}, {"order": "spins opposed in half of the Fe–Fe pairs at 4.05 Å, half at 4.45 Å and none at 4.48 Å", "energy_meV_per_magnetic_atom": 4.3}, {"order": "spins opposed in half of the Fe–Fe pairs at 4.05 Å, half at 4.45 Å and all at 4.48 Å", "energy_meV_per_magnetic_atom": 81}]}, "structure": {"origin_choice": 2, "cell": {"a": 4.503, "b": 5.54, "c": 4.564}, "sites": [["Pt", "4e", 0.25, 0.4999, 0.2179], ["Fe", "2a", 0.25, 0.25, 0.7186], ["Al", "2b", 0.25, 0.75, 0.7178]], "relaxed_in": "r²SCAN", "starting_structure": "a calculated one from the Alexandria database"}, "ground_state": {"method": "r²SCAN", "program": "dft", "energy_above_hull_meV_per_atom": 41}, "notes_on_the_results": {"notes": ["By their coarse meshes of k-points, the list's energies can be several meV off.", "Spins are opposed in all of the Fe–Fe pairs at 4.09 Å and in all at 4.40 Å. The spins form alternating (010) layers, 2.8 Å apart.", "This is the lowest state found from 11 collinear starts. The list's distances and energies, per Fe, are from rougher runs with fewer k-points, on the structure relaxed from parallel spins. With the two compared states relaxed and with the full k-points, this state lies 26 meV per Fe below parallel spins. The list leaves out further states, from +87 up."]}}